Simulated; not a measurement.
{"formula": "BaHg4F12", "space_group": "Im-3m", "property": "plasma frequency and Fermi velocity", "method": {"name": "r²SCAN", "program": "The DFT code and BoltzTraP2 26.3.1", "known_error": "In our tests on 28 metals, its plasma frequencies missed the measured ones by 13% in the median and were mostly too high, most of all in the magnets Fe and FeSn, at 1.7 and 2.6 times the measured."}, "notes": ["BoltzTraP2 interpolated the bands from 45 irreducible k-points. The sums over the Fermi surface are at 300 K, without spin–orbit coupling. The plasma frequency is Drude's, unscreened. All electrons are taken to have one mean free path λ, which isn't calculated. Correlations that make electrons heavier are left out."], "caution": "The crystal's structure or ground state is in some doubt; see the notes after the results.", "structure": {"cell": {"a": 8.773}, "sites": [["Ba", "2a", 0, 0, 0], ["Hg", "8c", 0.25, 0.25, 0.25], ["F", "24h", 0, 0.2286, 0.2286]], "relaxed_in": "r²SCAN", "starting_structure": "a calculated one from the Alexandria database"}, "values": {"plasma_frequency_eV": 2.63, "rms_fermi_velocity_1e5_m_per_s": 4.22, "resistivity_times_mean_free_path_1e-16_ohm_m2": 30.3}, "ground_state": {"method": "r²SCAN", "program": "dft", "energy_above_hull_meV_per_atom": 36, "magnetic_order": "none"}, "notes_on_the_results": {"notes": ["On their own k-mesh, these sums have 0.30 states per eV and atom at the Fermi level.", "The remaining notes are on the crystal's structure and ground state.", "The crystal's relaxation began in space group Im-3 with 17 atoms in the primitive cell, and ended within 0.03 Å of the higher symmetry of space group Im-3m.", "The ground state's Fermi level lies about 0.4 eV below a gap of about 1.8 eV, with 2 holes between them for every 17 atoms.", "By the formula's charges, there are holes on its Hg or its anions, which r²SCAN may spread too far. So the real crystal may have moments or a gap, as most other salts with such holes do in our calculations."]}, "run_times": {"this_property": ["r²SCAN single point with band energies, 3 runs (17 atoms, 6×6×6 k-mesh): from 9 s (bands at 18 k-points) to 31 s (bands at 320 k-points) on 16 vCPUs (Intel Xeon), summing to 57 s.", "BoltzTraP2, band interpolation and Boltzmann transport, 2 runs (17 atoms, 3 bands): 2 s (18 irreducible k-points) and 2 s (45 irreducible k-points) on 4 vCPUs (AMD EPYC).", "Together these used 15 vCPU-minutes."]}}